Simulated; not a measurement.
{"formula": "La2InSb", "space_group": "Cmcm", "property": "optical response and colour of a metal", "method": {"name": "r²SCAN+rVV10", "program": "dft", "known_error": "In our tests on 21 metals, its reflectance near 633 nm missed the measured one by 4 percentage points in the median, but by 19 to 28 in copper, TiN and AuAl₂, and in an earlier test by 38 in VN."}, "notes": ["The spectrum is that of independent particles, without local fields or spin–orbit coupling. The free electrons' damping isn't calculated, but taken as 0.1 eV. The transitions between bands are smeared by 0.1 eV, and their lifetimes, which would smooth peaks and dips, are left out.", "A reflectance is a flat surface's at normal incidence, and the colour is that of its mirror reflection in daylight. They and ε are means over polarisations. The film is free-standing and has that mean ε, and the sunlight is AM1.5G. The sphere is far smaller than the wavelength, and a value for a range is a mean over photon energy.", "r²SCAN+rVV10 misplaces the f levels of La, so the transitions from or to them are unreliable.", "The lowest plasmon is taken as the first energy at which ε₁ rises through zero with an ε₂ under 2, or under 5 if that zero is sharp. The strongest peak of energy loss can lie far higher. Over 8 eV ε₁ often grazes zero, so the plasmon can be many eV wide, and another zero could have counted. Its energy hasn't been tested against measurement."], "values": {"unscreened_plasma_energy_of_free_electrons_eV": 1.95, "least_unscreened_plasma_energy_over_polarisations_eV": 0.74, "polarisation_of_plasmon_and_onset": "along a", "lowest_plasmon_eV": 12.25, "interband_onset_eV": null, "reflectance_percent": {"450 nm": 41, "550 nm": 41, "633 nm": 42, "650 nm": 42}, "permittivity_at_633_nm": {"ε1": 7.7, "ε2": 14}, "interband_ε2": {"0.5 eV": 14, "0.75 eV": 13, "1 eV": 12, "1.25 eV": 13, "1.5 eV": 12, "2 eV": 14, "3 eV": 10, "5 eV": 9.5}, "colour_CIELAB": {"L*": 70, "a*": 2, "b*": 0, "C*": 2}, "sunlight_absorbed_by_an_opaque_piece_percent": 58, "daylight_through_a_10_nm_film_percent": 33, "width_of_hyperbolic_range_eV": 0.0, "absorption_of_a_small_sphere_in_water_um2_per_um3": {"400 to 700 nm": 15, "700 to 1350 nm": 5.3}, "mean_interband_ε2_from_800_to_2500_nm": 13}, "structure": {"cell": {"a": 4.719, "b": 25.408, "c": 4.568}, "sites": [["La", "4c", 0, 0.0636, 0.25], ["La", "4c", 0, 0.3153, 0.25], ["In", "4c", 0, 0.4623, 0.25], ["Sb", "4c", 0, 0.1885, 0.25]], "relaxed_in": "r²SCAN+rVV10", "starting_structure": "a calculated one from the Alexandria database"}, "ground_state": {"method": "r²SCAN+rVV10", "program": "dft", "energy_above_hull_meV_per_atom": 37, "magnetic_order": "none"}, "notes_on_the_results": {"notes": ["The free electrons' plasma energy is 1.95 eV (2.3 along a, 0.7 along b and 2.3 along c). The plasmon is given for light polarised along a, where the crystal conducts best. That polarisation's ε₁ first rises through zero at 0.72 eV, but with an ε₂ of 14 that is too damped to count as a plasmon. The lowest zero that is sharp, or has little loss, is the plasmon at 12.25 eV.", "Up to 8 eV, the mean ε₂ of the transitions between bands has a local peak of 14 at 2.0 eV. For light polarised along a, the ε₂ of the transitions between bands is already over 1 at 0.3 eV, the lowest energy that is looked at, so no onset is given. A clear window, in which it stays under 1 just above the plasmon, is looked for only where the plasmon lies under 5 eV.", "At 633 nm, depending on the polarisation, it reflects 41% along a, 46% along b and 41% along c, a contrast of 5 points.", "The absorption of a small sphere of it in water has no strong, clear peak between 0.5 and 5 eV, but rises to 51 μm² per μm³ by 5 eV. The sphere's plasmon needs ε₁ near −3.5 and a small ε₂.", "From 0.3 eV, the lowest energy that is looked at, to 0.72 eV, ε₁ is negative for one polarisation and positive for another, and that is the widest of several such stretches. But to count as hyperbolic it has to be larger in size than ε₂ in both, and no such range is 0.05 eV wide. Within that stretch it comes nearest at 0.30 eV, where ε is −35 + 38i along a, 19 + 11i along b and −33 + 50i along c."]}, "run_times": {"this_property": ["r²SCAN+rVV10 single point with independent-particle optics (8 atoms, 270 k-points, 173 bands, k·p interpolation between the k-points): 94 s on 4 vCPUs (AMD EPYC)."]}}